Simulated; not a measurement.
{"formula": "Ca3SiO", "space_group": "Imma", "property": "point defect", "of": {"defect": "O vacancy"}, "method": {"name": "r²SCAN supercell at one k-point, searched from several starting structures in PBEsol, corrected for its size, and set against HSE06's band edges", "program": "VASP 6.6.1, with our DFT code for the band edges and the permittivity, and pydefect 0.10.1 for the correction", "known_error": "Seven anion vacancies' levels were 0.6 eV from measured ones on average; formation energies were 0.5 eV off for Schottky and Frenkel pairs, nearly all in halides, and a like calculation of neutral oxygen vacancies was 0.8 eV off."}, "notes": ["O₂ is taken as no richer than at 1000 K and 1 bar, and all else is at 0 K.", "The remaining notes are on the crystal's structure and ground state.", "A measured crystal that otherwise matches it is reported with a distortion to a lower symmetry, which the calculated one lacks."], "caution": "Some of these results are doubtful; see the notes after them.", "values": {"host_band_gap_eV": 0.59, "stable_charges": [1, 0], "further_charges_may_be_stable": true, "transition_levels": [{"charges": "+1/0", "above_valence_band_eV": 0.12, "below_conduction_band_eV": 0.47}], "formation_energy_with_fermi_level_at_valence_band_top_eV": {"+1": 0.7, "0": 0.82}, "formation_energy_with_fermi_level_in_mid_gap_eV": 0.82, "growth_for_these_energies": {"favours_the_defect": "most", "chemical_potentials_from_elements_at_0_K_eV": {"O": -6.57}, "in_equilibrium_with": ["elemental Ca", "solid Ca₂Si from the Materials Project"]}, "opposite_growth": {"chemical_potentials_from_elements_at_0_K_eV": {"O": -5.89}, "in_equilibrium_with": ["solid CaO from the Materials Project", "solid CaSi from the Materials Project"], "adds_to_formation_energy_eV": 0.67}, "unpaired_electrons": {"+1": 1, "0": 0}}, "structure": {"cell": {"a": 6.636, "b": 9.387, "c": 6.659}, "sites": [["Ca", "4e", 0, 0.25, 0.0361], ["Ca", "8g", 0.25, 0.5184, 0.25], ["Si", "4e", 0, 0.25, 0.501], ["O", "4a", 0, 0, 0]], "relaxed_in": "r²SCAN", "starting_structure": "a calculated one from the Materials Project"}, "ground_state": {"method": "r²SCAN", "program": "our DFT code", "energy_above_hull_meV_per_atom": 0, "magnetic_order": "none"}, "notes_on_the_results": {"notes": ["Charges from +2 to 0 were calculated, in a supercell of 60 atoms whose images lie 11.5 Å apart. There, at one mean-value k-point, away from Γ, VASP relaxed six defect structures with PBEsol, and then, with r²SCAN, the best at each charge that the defect held. A relaxation stops, often at its first step in the second functional, once it is predicted to gain under 4 meV more in the first or 8 meV in the second, and that gain is counted. One that runs out of steps may have up to 50 meV left. The size correction (after Kumagai and Oba) uses a static permittivity of 28 to 32 by axis, from our DFT code's perturbation theory with r²SCAN. That functional gives this crystal a direct gap of only 0.30 eV, so the permittivity is a rough one, from a coarse k-mesh that avoids the points of high symmetry.", "Aligned by the mean electrostatic potential, HSE06's valence-band top lies 0.17 eV below r²SCAN's, and its conduction-band bottom 0.11 eV above r²SCAN's, whose gap is 0.30 eV with the supercell's settings. Unless it is said below, a deep level stays put while those edges move, so its depth changes by that edge's shift.", "At a charge of +1, with one unpaired electron and 73% of the atoms' spin on six Ca, its 6 nearest Ca (at first 2.36 Å away) move about 0.1 Å outwards. At a charge of 0, its 6 nearest Ca (at first 2.36 Å away) move about 0.05 Å outwards.", "No run was made at a negative charge, since the search stops where PBEsol shows no level of the defect's own for more electrons, so such a state isn't ruled out.", "With the Fermi level at the valence-band top, the formation energy is 1.72 eV at a charge of +2. By these runs that charge is never stable, and in a larger cell the defect may not keep it.", "The level (+1/0) lies inside r²SCAN's own valence band, and would leave the gap if it moved with that edge to HSE06's.", "The remaining notes are on the crystal's structure and ground state.", "In r²SCAN, a gap as narrow as this crystal's is often half the real one, or less."]}, "run_times": {"this_property": ["Our DFT code, r²SCAN single point (10 atoms, 48 k-points): 4 s on 4 vCPUs (AMD EPYC).", "Our DFT code, HSE06 single point (10 atoms, 4×4×4 k-mesh): 19 s on 16 vCPUs (AMD EPYC).", "Our DFT code, r²SCAN single point with band energies (10 atoms, 108 k-points, bands at 4 k-points): 10 s on 4 vCPUs (AMD EPYC).", "Our DFT code, r²SCAN DFPT permittivity and Born charges with their ground state (10 atoms, 48 k-points): 64 s on 16 vCPUs (AMD EPYC).", "Our DFT code, r²SCAN DFPT Γ-point phonons with their ground state (10 atoms, 48 k-points): 5.3 min on 16 vCPUs (AMD EPYC).", "pydefect, finite-size charge corrections, 6 runs: 2 to 4 s each on 4 vCPUs (AMD EPYC), summing to 14 s.", "Its runs, timed or not, include those on the perfect crystal, and any on an element, but not those behind its hull of competing phases."]}}